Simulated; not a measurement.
{"fragment": "Mo(C6H6)2", "formula": "MoC12H12", "covered_by": "CH3*, 8 in the cell, or 4.8 a nm²", "abbreviations": {"C6H6": "benzene, C6H6"}, "face": "tetragonal MoSi₂(112)", "about": "Part of a network of reactions for the thermal atomic layer deposition of MoSi2 on itself. The slab was cut from the crystal at rev-vdW-DF2's lattice (a = 3.215, c = 7.867 Å), and is 8.3 Å thick, with its lowest 57% of atoms held and Si outermost. In rev-vdW-DF2 it had the lowest surface energy of 19 endings of 9 low-index faces that aren't polar, each in its smallest cell, at chemical potentials midway between those of the film's equilibria with its two neighbouring solids. In rev-vdW-DF2's tests of this slab with Cl, CO and an adatom, a finer k-mesh than the energies' moved an energy of adsorption by up to 0.02 eV (1.8%), a wider cell (where the site was the same) by 0.03 eV (2.3%), and more held layers by 0.09 eV (7.4%), where the percentages are of those energies' mean size. Its outer atoms shift off their symmetric places, in patterns that lie within 0.02 eV a cell of one another. The film is taken to be this form of the crystal, though it may grow in another, or be amorphous.", "method": "Plane-wave PAW DFT in our DFT code. rev-vdW-DF2 made the structures and vibrations, from starts that learned potentials proposed, and r²SCAN+rVV10, optB88-vdW and RPBE are single points on those structures. optB88-vdW is close kin to rev-vdW-DF2, so their agreement shows little. RPBE has no dispersion, so it binds large fragments too weakly, to the slab and to each other. A star marks what is adsorbed. Energies are electronic, with no zero-point energy unless they say so. PET-MAD ran with D3 dispersion. The slab is Mo32Si80, with its lowest 64 atoms held, in a cell of 1.65 nm² by 30 Å, with a dipole correction. Its k-mesh is 2×2 shifted for structures and 2×2 shifted for energies, which are extrapolated from a Gaussian smearing of 0.2 eV. Each energy had a search for lower electronic states. rev-vdW-DF2's also tested for a magnet, and the other methods have spin only where it found one. In a bond or a structure the slab's atoms are marked (s) and the layer's (l), and z is from the slab's highest atom under the layer alone. Atoms count as bonded within 1.22 times the sum of their covalent radii plus 0.1 Å, and hollows of different stacking aren't told apart. Wavenumbers are with the slab held still, so by the reduced mass the stretch of a bond to one of its atoms is too low, by up to about half where that atom is much the lighter. The layer is held still too, so the stretch of a heavy atom's bond to one of its light atoms can be several times too low. The layer's copies are spectators, and whatever the equation names is added to them. Every structure has that same count, which stay whole on the slab but are arranged anew, and its energy is taken against the layer alone, as its own search arranged it, which needn't be the lowest way. What is added can squeeze the spectators into the rest of a small cell, which can cost more than on a wide face at this coverage. Only a metal atom that is added, bare or in a complex, may bond to spectators, and not if one of its ligands is their like. Any other bond to one counts as another species, and so as another step. Whether such a layer would form, or last at a process's temperature, isn't tested here.", "the_layer_alone_in_rev-vdW-DF2": {"copies_by_their_bonds": {"C to 1 Si": 8}}, "known_errors": ["Against 9 binding energies of H, O and small molecules on Ru, Rh and Ir, derived from measurements, the mean absolute error was 0.33 eV (29% of the mean size) in rev-vdW-DF2, 0.49 (43%) in r²SCAN+rVV10, 0.33 (29%) in optB88-vdW and 0.29 (25%) in RPBE. In rev-vdW-DF2, all of them were too strong. RPBE's error is mostly that of NH₃ and two alkanes, which it binds too weakly or not at all. In rev-vdW-DF2, 7 differences between them of over 0.2 eV (0.61 on average) were 25% off, and 100% had the right sign. So rev-vdW-DF2 missed our pass mark (0.2 eV and 25%, with differences under 50% off and 85% right in sign). Trends between faces are barely tested. No measured case had a halogen, a precursor or a large ligand, or was on Mo or a compound.", "In all 26 whole reactions that were checked against tabulated enthalpies (of metal halides, carbonyls and RuO₄), all four methods put the way from the gaseous precursor to the film too far uphill, by a mean 1.6 to 1.9 eV a molecule (47% to 57% of the mean size). Their spread doesn't show this error, and how it's shared among the steps is unknown.", "That check is of clean faces. Among spectators only two values were checked, water's binding among O on Ru and CO's barrier to burning among O on Rh (with 0.44 of a layer, against the measured 0.5), and the mean absolute error was 0.18 eV (20% of the mean size) in rev-vdW-DF2, 0.33 (37%) in r²SCAN+rVV10, 0.18 (21%) in optB88-vdW and 0.27 (30%) in RPBE. These are too few for a pass.", "A lower arrangement may exist. A fragment that is no step's reactant has seldom had such a start.", "Of 161 random states and tops on covered faces, a search twice as long from another seed found one lower by over 0.1 eV for 29 (18%), by 1.12 eV at most, and only a higher one for 25. It found one for 1 of the 2 that had none.", "In 14 random cases with no spin in the narrower cells, VASP's r²SCAN+rVV10 gave the saddles' heights over their two ends within 0.008 eV of this program's on average (1.0% of their mean size), and 0.04 eV at worst."], "search": "The learned potential PET-MAD relaxed 56 starts, and then 32 changes to the lowest. The starts brought the free molecule down onto the layer or into a hole in it, or took its poses from the clean face, so a lower form may lie behind a barrier. One more had DFT's state on the clean face, held while the spectators settled. Another learned potential relaxed the lowest again. DFT relaxed 5 of the proposed structures.", "reaction": "Mo(C6H6)2(g) → Mo(C6H6)2*", "its_energy_eV": {"covered": {"rev-vdW-DF2": -0.57, "r²SCAN+rVV10": -0.65, "optB88-vdW": -0.75, "RPBE": 0.15, "range": "0.90 eV, 170% of their mean size (0.18 eV without RPBE)", "signs": "differ, but only by RPBE's"}, "clean": {"rev-vdW-DF2": -1.04, "r²SCAN+rVV10": -1.11, "optB88-vdW": -1.15, "RPBE": 0.18}}, "rise_from_the_clean_face_eV": {"rev-vdW-DF2": 0.47, "r²SCAN+rVV10": 0.46, "optB88-vdW": 0.4, "RPBE": -0.03, "range": "0.50 eV, 147% of their mean size (0.07 eV without RPBE)", "signs": "too near zero to tell"}, "in_rev-vdW-DF2": {"bonded": "it lies clear of the slab", "bonded_on_the_clean_face": "no bond to the slab", "bonds_to_the_slab_Å": "none, and the nearest contact is 3.81 Å", "own_bonds_Å": {"Mo1–C2": 2.28, "Mo1–C4": 2.27, "C2–C4": 1.42, "Mo1–C6": 2.28, "C4–C6": 1.42, "Mo1–C8": 2.29, "C6–C8": 1.42, "Mo1–C10": 2.29, "C8–C10": 1.42, "Mo1–C12": 2.29, "C2–C12": 1.42, "C10–C12": 1.42, "Mo1–C14": 2.27, "Mo1–C16": 2.28, "C14–C16": 1.42, "Mo1–C18": 2.29, "C16–C18": 1.42, "Mo1–C20": 2.29, "C18–C20": 1.42, "Mo1–C22": 2.29, "C20–C22": 1.42, "Mo1–C24": 2.28, "C14–C24": 1.42, "C22–C24": 1.42}, "bader_charge_e": 0.23, "bader_charges_e": {"Mo1": 1.04, "C2": -0.11, "C4": -0.11, "C6": -0.11, "C8": -0.11, "C10": -0.11, "C12": -0.11, "C14": -0.11, "C16": -0.11, "C18": -0.11, "C20": -0.11, "C22": -0.11, "C24": -0.11}, "work_function_eV": {"the_layer_alone": 4.2, "with_it": 3.33}, "moment_of_the_cell_μB": 0.23, "wavenumbers_cm-1": "27 36 43 45 67 70 75 122 130 282 344 345 362 363 365 420 420 452 455 587 588 614 617 617 626 773 773 826 829 833 841 848 853 896 898 908 910 962 964 988 990 992 993 994 995 1109 1112 1125 1126 1129 1130 1310 1310 1368 1388 1414 1415 1416 1417 1444 1445 1493 1494 3064 3069 3073 3073 3078 3079 3084 3086 3087 3089 3093 3093", "to_the_nearest_spectators_Å": ["H23–H(l) 2.27", "H19–H(l) 2.28", "H13–H(l) 2.59"], "structure_Å": "Mo1 0.00 0.00 5.63; C2 -2.13 -0.39 6.34; H3 -2.78 0.29 6.88; C4 -1.25 -1.25 7.05; H5 -1.24 -1.23 8.14; C6 -0.38 -2.13 6.34; H7 0.30 -2.78 6.89; C8 -0.39 -2.14 4.92; H9 0.29 -2.79 4.38; C10 -1.27 -1.28 4.21; H11 -1.27 -1.29 3.12; C12 -2.13 -0.40 4.92; H13 -2.79 0.28 4.37; C14 1.23 1.23 7.09; H15 1.20 1.20 8.18; C16 0.37 2.12 6.38; H17 -0.32 2.76 6.93; C18 0.40 2.15 4.96; H19 -0.28 2.81 4.42; C20 1.28 1.30 4.25; H21 1.29 1.30 3.15; C22 2.14 0.41 4.95; H23 2.81 -0.26 4.40; C24 2.12 0.38 6.37; H25 2.77 -0.31 6.91; H(l) 2.73 -1.00 2.26; H(l) -1.01 2.73 2.26; H(l) -4.03 -0.71 2.32"}, "run_times": ["a search for a fragment's layers with the learned potential PET-MAD (208 atoms): 7,774 s on 16 vCPUs (AMD EPYC).", "anneals by molecular dynamics, and relaxations with a learned potential, and not DFT (144 atoms): 62 s on one shared H100.", "relaxations with a learned potential, and not DFT, 2 runs (144 to 169 atoms): 2 to 4 s each on one shared H100.", "rev-vdW-DF2 relaxation of a slab in our DFT code, 7 runs (144 to 169 atoms): 224 to 1,363 s each on 16 vCPUs (AMD EPYC, Intel Xeon).", "rev-vdW-DF2 single point on a slab in our DFT code, with a search for lower electronic states, 4 runs (144 to 169 atoms): 99 to 810 s each on 16 vCPUs (Intel Xeon).", "a search for a fragment's poses with the learned potential PET-MAD (137 atoms): 1,403 s on 16 vCPUs (AMD EPYC).", "a search for a fragment's poses among spectators with the learned potential PET-MAD (169 atoms): 742 s on 16 vCPUs (AMD EPYC).", "a search for spectators' places around a held fragment with the learned potential PET-MAD (169 atoms): 293 s on 16 vCPUs (AMD EPYC).", "r²SCAN+rVV10 single point on a slab in our DFT code, with a search for lower electronic states, 2 runs (144 to 169 atoms): 135 to 228 s each on 16 vCPUs (AMD EPYC).", "optB88-vdW single point on a slab in our DFT code, with a search for lower electronic states, 2 runs (144 to 169 atoms): 40 to 628 s each on 16 vCPUs (AMD EPYC, Intel Xeon).", "RPBE single point on a slab in our DFT code, with a search for lower electronic states, 2 runs (144 to 169 atoms): 80 to 142 s each on 16 vCPUs (AMD EPYC, Intel Xeon).", "rev-vdW-DF2 force constants of an adsorbate by finite differences in our DFT code, 5 runs (169 atoms): 1,276 to 4,450 s each on 16 vCPUs (AMD EPYC, Intel Xeon)."]}